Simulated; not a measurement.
{"formula": "TaAu3Po4", "space_group": "P-43m", "property": "refractive index and optical absorption", "method": {"name": "r²SCAN with spin–orbit coupling, by independent particles, with the shift that would give HSE06's gap without the coupling, and without excitons, local fields or phonons", "program": "dft", "known_error": "In our tests it missed 15 measured gaps of compounds of Tl, Pb or Bi by 0.4 eV on average, mostly too low, and eight refractive indices were 4% too high."}, "notes": ["Each transition is smeared by 0.1 eV, which limits how well an onset is placed.", "The remaining notes are on the crystal's structure and ground state.", "Nearly all the compounds of Po from which the hull is built are copies of like elements' compounds, so a missing competing phase is likelier than usual.", "The ground state's two gaps alone don't show whether spin–orbit coupling has inverted the bands.", "Without spin–orbit coupling, the gap in r²SCAN+rVV10 of a compound of Pb, Bi or Po can be far wider than the real one, as it is in PbTe and Bi₂Te₃.", "With spin–orbit coupling a gap in r²SCAN+rVV10 is usually too narrow, unless the bands are inverted, so it needn't be nearer the real one than the gap without."], "caution": "Some of these results are doubtful; see the notes after them.", "structure": {"cell": {"a": 6.311}, "sites": [["Ta", "1a", 0, 0, 0], ["Au", "3d", 0.5, 0, 0], ["Po", "4e", 0.2598, 0.2598, 0.2598]], "relaxed_in": "r²SCAN+rVV10", "starting_structure": "a guess, made by putting other elements into another crystal's structure, with its cell estimated from like compounds, by learned potentials and a fit to DFT's volumes"}, "values": {"refractive_index_at_long_wavelengths": 3.53, "electronic_permittivity": 12.4, "refractive_index_at_589_nm": 4.14, "abbe_number": null, "onset_of_direct_absorption_at_1_per_μm_eV": 1.2, "onset_above_band_gap_eV": 0.42, "onset_of_direct_absorption_at_10_per_μm_eV": 1.55, "direct_absorption_at_589_nm_per_μm": 32, "efficiency_of_an_ideal_solar_cell_0.5_μm_thick_by_direct_absorption_percent": 17.8}, "ground_state": {"method": "r²SCAN+rVV10", "program": "dft", "energy_above_hull_meV_per_atom": 64, "magnetic_order": "none"}, "notes_on_the_results": {"notes": ["Every transition is moved up by 0.41 eV, which without the coupling would make the least direct gap 1.21 eV, as in HSE06. The coupling narrows r²SCAN's least direct gap by 0.02 eV, to 0.78 eV, which the shift makes 1.19 eV. It narrows r²SCAN's band gap by 0.22 eV, and the same change turns the 1.00 eV in HSE06 into 0.78 eV.", "Up to 8 eV, the mean ε₂, smoothed by 0.1 eV, has a peak of 13 at 2.6 eV.", "Light of 589 nm lies above the direct gap, so the index there is the real part of a complex one, which we haven't tested and which can change fast with the wavelength. The index doesn't rise from 656 nm to 486, where it is 4.24 and 3.75, so it has no Abbe number.", "Sunlight (AM1.5G) offers 55.8 mA/cm² above the band gap of 0.78 eV, of which a film 500 nm thick on a mirror, with no reflection at its front, absorbs 39.6 by direct transitions. With only the radiative loss of a perfect absorber with that gap, a film's efficiency would be 17.8%. With so indirect a gap a real film also absorbs with a phonon's help, as silicon does, and could be far more efficient.", "Without the coupling, by the same functional and shift, absorption would reach 1 per μm at 1.21 eV, which is 0.21 eV above its band gap of 1.00 eV; at 589 nm the absorption would be 20 per μm and the index 4.66; a film's efficiency would be 25.0%."]}, "run_times": {"this_property": ["r²SCAN single point, 2 runs (8 atoms): 4 s (54 k-points) and 8 s (256 k-points) on 4 vCPUs (AMD EPYC).", "r²SCAN single point with band energies, 2 runs (8 atoms, 5×5×5 k-mesh): 9 s (bands at 11 k-points) and 15 s (bands at 36 k-points) on 4 vCPUs (AMD EPYC).", "HSE06 single point with band energies (8 atoms, 54 k-points, bands at 4 k-points): 22 s on 16 vCPUs (AMD EPYC).", "r²SCAN+SOC single point with band energies (8 atoms, 54 k-points, with a search for the band edges over many further k-points): 1.7 min on 16 vCPUs (Intel Xeon).", "r²SCAN+SOC ground state and band symmetries (8 atoms, 4×4×4 k-mesh): 58 s on 16 vCPUs (Intel Xeon).", "r²SCAN+SOC single point with independent-particle optics (8 atoms, 108 k-points, 13,500-point k-mesh for the optics, 100 empty bands): 17 min on 32 vCPUs (AMD EPYC).", "r²SCAN single point with independent-particle optics (8 atoms, 108 k-points, 13,500-point k-mesh for the optics, 50 empty bands): 2.2 min on 16 vCPUs (AMD EPYC).", "r²SCAN single point with independent-particle optics (8 atoms, 128 k-points, 50 empty bands, k·p interpolation between the k-points): 95 s on 4 vCPUs (AMD EPYC).", "Together these used 11 vCPU-hours."]}}